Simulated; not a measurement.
{"material": "amorphous SiO₂/largely crystalline HfO₂ with an oxide layer of 50% Mg and 50% V, at 3.6×10¹⁴ cations/cm²", "family": "thinner and thicker dipole layers between amorphous silica and largely crystalline hafnia", "design": {"dopant": "V", "codopant": "Mg", "share": 50, "cations": 4}, "added_cations_1e14_per_cm2": {"Mg": 1.81, "V": 1.81}, "method": "Learned potentials made this structure. NEP89 quenched the two films, and PET-MAD relaxed them, and then, with every mass set to 25 u, melted the middle of the stack at 5000 K, held it at 3200 K for 4.5 ps, cooled it to 1400 K in 9 ps and then to 100 K, and relaxed it. r²SCAN at 500 eV (PAW, Γ point, dipole correction) then relaxed it for up to 12 steps, towards 0.12 eV/Å. Atoms tagged 0 stayed where the potentials put them, and those tagged 2 moved as one body. The undoped stacks' and crystalline oxides' values were calculated beforehand in the DFT code, with the same PAW files. A threshold shift is the vacuum step of a blank, which is the same stack with a layer of HfO₂, less this stack's. The blank's layer has as many cations as this one. What HSE06 adds to the blank is taken from a blank with eight. No cell was tested for whether bonds still join the silica to the hafnia.", "check_against_measurements": "At this dose the method failed its check. With La, Al and Y, mean shifts from the blank were 0.165 V off, where predicting no shift gives 0.166, though the three came out in the measured order. From the stack with no layer, which wasn't the check's zero, they were 0.05 V off. The measured values were interpolated or scaled from other doses, and the other elements and quantities are unchecked at this one. Measured with Mg alone, in other stacks: −0.2 V (Ritzenthaler et al., ICICDT 2015) and −0.5 V (Sato et al., VLSI Symposium 2008), both at unknown doses. No measured shift was compared for V.", "limits": "There is no silicon channel, gate metal or fixed charge, and the layer was put at the interface by hand. The potentials have no explicit long-range electrostatics. PET-MAD's energies favour large dipoles more than r²SCAN's do, so it probably exaggerates differences between layers. The slab's free faces can set its gap. The melt's height is fixed by an assumed volume for each oxide, which the added thickness mostly repeats.", "note": "This is one small glass. Its step scatters from glass to glass by 0.6 to 1.2 V, depending on the layer, so only the mean of many is a prediction. A state's shares are as the DFT code divides it among the atoms, and another division would give other shares.", "zero_of_the_shifts": "The blank only adds HfO₂ to HfO₂, which should shift nothing, yet its vacuum step lies 0.21 ± 0.05 V from that of the stack with no layer, for an unknown cause. So the zero of these shifts is unsure by about that much, and those from the blank were mostly more negative than the measured ones. This layer's mean shift is negative from the blank and positive from the stack with no layer, so the calculation doesn't show which way it moves a threshold.", "threshold_shift_of_all_cells_V": {"mean": -0.188, "standard_error": 0.069, "cells": 125, "mean_from_the_stack_with_no_layer": 0.022}, "r2SCAN": {"vacuum_step_hafnia_less_silica_eV": -2.128, "slab_gap_eV": 1.846, "highest_filled_state_shares": {"Si": 0.03, "O": 0.95, "Hf": 0.0, "V": 0.0, "Mg": 0.02}, "lowest_empty_state_shares": {"Si": 0.0, "O": 0.26, "Hf": 0.02, "V": 0.71, "Mg": 0.0}, "threshold_shift_V": 0.583, "largest_force_left_eV_per_angstrom": 0.111, "dopants": {"Mg": {"effective_coordination_number": 3.72, "oxygen_bond_angstrom": 1.973, "share_of_its_oxygens_on_Si": 0.62, "share_of_its_oxygens_on_Hf": 0.5}, "V": {"effective_coordination_number": 3.94, "oxygen_bond_angstrom": 1.732, "share_of_its_oxygens_on_Si": 0.12, "share_of_its_oxygens_on_Hf": 0.75}}, "Si_O_Si_bridges": 42, "oxygens_on_one_Si": 12, "O_O_bonds": 0}, "structure_from_the_learned_potentials": {"cell_angstrom": [10.5, 10.5, 28.0], "elements": "Si O Si Si Si O O O O Si O O Si O O O O O Si O O Si O O Si Si O Si O Si O O O O Si O O Si O Si O O O Si Si O Si Si Si O Si O O O Si O O O O O O O O Si O O O O O Si O O O Hf Hf Hf Hf Hf Hf O Hf O Hf O O O O O Hf Hf O O O O Hf O O O Hf O O O O O Hf O O O O Hf Hf Hf Hf O O O O O O O O Hf O Hf O O O Hf O O O O Hf O O O O Hf O Hf O O Hf O O O O V Mg V Mg O O O O", "tags": "11110110001110111110001100100110001001000111100100111100011001000011011112122121111121212221122221111212121121221211221111211221112211222222122211111111111", "positions_angstrom": [[0.017, 6.206, 14.672], [7.092, 10.225, 12.327], [6.123, 9.303, 11.345], [2.594, 7.837, 9.488], [8.864, 7.868, 6.472], [9.939, 2.569, 11.98], [4.757, 0.124, 15.385], [5.533, 2.681, 6.81], [7.373, 4.471, 6.17], [2.384, 2.802, 9.025], [3.654, 0.991, 13.188], [9.229, 4.047, 10.244], [6.17, 6.848, 13.245], [10.433, 10.126, 8.7], [5.09, 10.406, 10.777], [8.74, 1.379, 9.897], [9.151, 7.935, 10.665], [3.272, 1.6, 9.762], [8.021, 7.635, 9.591], [9.747, 3.645, 5.521], [7.304, 3.575, 8.614], [9.928, 2.061, 5.901], [5.567, 8.056, 12.288], [2.973, 9.047, 14.207], [4.35, 5.27, 8.93], [6.373, 3.944, 7.32], [3.194, 9.348, 9.51], [0.784, 9.171, 7.688], [3.167, 4.187, 8.81], [1.526, 6.316, 12.032], [0.951, 4.921, 11.513], [6.188, 0.344, 5.791], [8.029, 0.079, 7.636], [1.421, 7.861, 8.374], [0.838, 3.301, 11.478], [2.064, 2.247, 7.562], [4.922, 0.519, 8.143], [5.884, 4.139, 11.544], [10.311, 8.581, 6.551], [8.949, 4.845, 6.302], [3.718, 6.763, 9.009], [5.164, 6.685, 14.562], [0.282, 6.794, 13.082], [8.401, 4.712, 9.075], [4.101, 0.218, 9.527], [1.906, 10.106, 7.005], [2.13, 1.106, 6.428], [8.687, 2.677, 10.904], [5.07, 1.144, 6.643], [5.334, 5.141, 7.661], [3.538, 2.627, 13.014], [7.623, 7.411, 13.772], [4.718, 3.164, 12.057], [7.664, 6.027, 9.618], [7.746, 10.481, 6.03], [3.649, 1.097, 5.845], [9.071, 6.394, 5.797], [5.248, 4.854, 10.229], [3.606, 3.421, 14.384], [9.815, 1.931, 7.53], [0.899, 1.515, 5.43], [2.043, 2.766, 12.377], [9.45, 4.824, 7.859], [9.256, 0.728, 8.469], [8.181, 7.773, 7.957], [7.981, 8.925, 5.591], [1.846, 7.389, 10.866], [7.19, 3.112, 11.424], [8.751, 1.072, 5.313], [3.408, 0.087, 14.5], [6.749, 8.579, 10.034], [1.071, 2.914, 9.919], [1.89, 6.856, 19.059], [7.029, 9.133, 22.258], [5.366, 5.759, 16.769], [8.779, 6.549, 21.159], [5.276, 1.297, 21.156], [3.723, 3.372, 18.734], [5.276, 6.546, 21.16], [8.779, 3.711, 17.502], [7.12, 2.968, 18.604], [3.731, 9.985, 17.938], [8.201, 3.572, 15.557], [1.534, 6.078, 15.322], [1.775, 10.428, 22.627], [8.716, 1.781, 19.131], [0.032, 5.14, 20.679], [0.914, 3.651, 16.473], [0.028, 9.136, 22.258], [1.776, 6.547, 21.163], [0.024, 10.39, 20.674], [8.924, 8.715, 17.536], [3.503, 2.079, 17.245], [3.525, 10.385, 20.672], [0.028, 3.883, 22.26], [7.028, 2.41, 20.868], [1.775, 2.734, 22.684], [5.527, 4.373, 18.314], [8.112, 8.269, 15.726], [1.708, 1.535, 19.069], [6.433, 9.765, 17.887], [8.778, 7.984, 22.685], [1.631, 4.058, 18.793], [5.276, 10.426, 22.629], [7.112, 8.147, 18.689], [0.028, 7.666, 20.868], [2.854, 6.257, 12.924], [3.347, 4.816, 17.135], [8.775, 10.426, 22.633], [3.412, 8.097, 18.468], [8.778, 1.298, 21.158], [3.528, 9.133, 22.257], [10.463, 7.666, 18.508], [1.777, 7.987, 22.687], [5.304, 1.884, 19.055], [6.603, 4.646, 15.691], [7.029, 10.383, 20.673], [3.526, 7.659, 20.871], [5.255, 7.169, 18.947], [8.695, 6.885, 19.161], [0.121, 5.99, 17.458], [5.307, 0.691, 17.172], [0.027, 2.418, 20.865], [1.886, 0.367, 17.416], [3.805, 7.284, 16.682], [7.028, 7.66, 20.869], [8.774, 5.176, 22.63], [3.187, 7.175, 14.639], [6.79, 2.122, 16.863], [2.2, 0.754, 15.407], [5.277, 2.734, 22.682], [3.523, 5.133, 20.677], [10.428, 2.585, 18.418], [6.88, 7.141, 16.878], [7.025, 5.134, 20.674], [3.526, 2.41, 20.869], [5.275, 5.175, 22.632], [3.526, 3.882, 22.26], [8.779, 2.734, 22.686], [1.774, 1.299, 21.154], [6.3, 5.392, 12.528], [5.278, 7.985, 22.683], [7.027, 3.882, 22.258], [1.777, 5.177, 22.639], [9.858, 7.545, 15.278], [9.423, 9.911, 13.498], [1.383, 8.98, 17.818], [1.523, 4.993, 17.302], [2.496, 2.741, 15.671], [8.036, 0.282, 13.743], [9.243, 8.066, 12.551], [7.397, 10.036, 15.143], [9.543, 4.914, 14.774], [8.193, 1.955, 14.242], [0.085, 1.207, 17.116]]}, "structure_after_r2SCAN": {"cell_angstrom": [10.5, 10.5, 28.0], "elements": "Si O Si Si Si O O O O Si O O Si O O O O O Si O O Si O O Si Si O Si O Si O O O O Si O O Si O Si O O O Si Si O Si Si Si O Si O O O Si O O O O O O O O Si O O O O O Si O O O Hf Hf Hf Hf Hf Hf O Hf O Hf O O O O O Hf Hf O O O O Hf O O O Hf O O O O O Hf O O O O Hf Hf Hf Hf O O O O O O O O Hf O Hf O O O Hf O O O O Hf O O O O Hf O Hf O O Hf O O O O V Mg V Mg O O O O", "tags": "11110110001110111110001100100110001001000111100100111100011001000011011112122121111121212221122221111212121121221211221111211221112211222222122211111111111", "positions_angstrom": [[0.131, 6.055, 14.619], [7.122, 10.162, 12.332], [6.153, 9.256, 11.337], [2.598, 7.836, 9.476], [8.864, 7.868, 6.472], [9.96, 2.54, 11.973], [4.857, -0.066, 15.23], [5.533, 2.681, 6.81], [7.373, 4.471, 6.17], [2.384, 2.802, 9.025], [3.724, 0.846, 13.061], [9.237, 4.046, 10.25], [6.254, 6.762, 13.192], [10.433, 10.126, 8.7], [5.116, 10.347, 10.756], [8.759, 1.367, 9.9], [9.24, 7.853, 10.609], [3.284, 1.596, 9.767], [8.063, 7.598, 9.576], [9.747, 3.645, 5.521], [7.304, 3.575, 8.614], [9.928, 2.061, 5.901], [5.626, 7.995, 12.286], [3.048, 8.875, 14.07], [4.35, 5.27, 8.93], [6.373, 3.944, 7.32], [3.182, 9.351, 9.516], [0.784, 9.171, 7.688], [3.167, 4.187, 8.81], [1.628, 6.226, 11.989], [1.05, 4.829, 11.495], [6.188, 0.344, 5.791], [8.029, 0.079, 7.636], [1.421, 7.861, 8.374], [0.879, 3.216, 11.48], [2.064, 2.247, 7.562], [4.922, 0.519, 8.143], [5.899, 4.08, 11.492], [10.311, 8.581, 6.551], [8.949, 4.845, 6.302], [3.718, 6.763, 9.009], [5.26, 6.562, 14.512], [0.4, 6.689, 13.057], [8.408, 4.7, 9.073], [4.11, 0.211, 9.525], [1.906, 10.106, 7.005], [2.13, 1.106, 6.428], [8.712, 2.665, 10.896], [5.07, 1.144, 6.643], [5.334, 5.141, 7.661], [3.603, 2.489, 12.922], [7.721, 7.285, 13.716], [4.735, 3.07, 11.941], [7.659, 6.007, 9.611], [7.746, 10.481, 6.03], [3.649, 1.097, 5.845], [9.071, 6.394, 5.797], [5.249, 4.849, 10.219], [3.735, 3.242, 14.311], [9.815, 1.931, 7.53], [0.899, 1.515, 5.43], [2.067, 2.639, 12.379], [9.45, 4.824, 7.859], [9.256, 0.728, 8.469], [8.181, 7.773, 7.957], [7.981, 8.925, 5.591], [1.884, 7.347, 10.861], [7.21, 3.067, 11.405], [8.751, 1.072, 5.313], [3.498, -0.086, 14.357], [6.816, 8.546, 10.054], [1.068, 2.859, 9.915], [2.001, 6.656, 18.944], [7.143, 8.894, 22.133], [5.475, 5.593, 16.688], [8.893, 6.31, 21.034], [5.391, 1.058, 21.031], [3.85, 3.157, 18.6], [5.391, 6.307, 21.035], [8.887, 3.53, 17.414], [7.236, 2.767, 18.493], [3.84, 9.797, 17.788], [8.294, 3.418, 15.477], [1.652, 5.891, 15.252], [1.89, 10.189, 22.502], [8.843, 1.585, 19.016], [0.146, 4.901, 20.555], [1.025, 3.46, 16.361], [0.142, 8.897, 22.134], [1.891, 6.308, 21.038], [0.138, 10.15, 20.55], [9.018, 8.546, 17.489], [3.621, 1.886, 17.112], [3.64, 10.146, 20.547], [0.142, 3.644, 22.136], [7.143, 2.171, 20.744], [1.889, 2.495, 22.559], [5.652, 4.169, 18.2], [8.231, 8.114, 15.653], [1.827, 1.316, 18.947], [6.523, 9.567, 17.772], [8.893, 7.746, 22.561], [1.767, 3.857, 18.689], [5.391, 10.187, 22.504], [7.228, 7.967, 18.589], [0.143, 7.427, 20.744], [2.98, 6.12, 12.845], [3.467, 4.619, 17.025], [8.89, 10.187, 22.508], [3.515, 7.919, 18.368], [8.893, 1.059, 21.033], [3.642, 8.894, 22.132], [10.574, 7.456, 18.4], [1.892, 7.748, 22.562], [5.427, 1.665, 18.931], [6.712, 4.494, 15.599], [7.144, 10.144, 20.548], [3.641, 7.42, 20.746], [5.36, 6.968, 18.831], [8.811, 6.666, 19.041], [0.234, 5.768, 17.368], [5.427, 0.496, 17.016], [0.141, 2.178, 20.741], [1.99, 0.165, 17.294], [3.879, 7.099, 16.601], [7.143, 7.421, 20.744], [8.889, 4.936, 22.505], [3.29, 7.027, 14.561], [6.905, 1.946, 16.743], [2.301, 0.556, 15.286], [5.392, 2.495, 22.558], [3.638, 4.894, 20.552], [10.543, 2.394, 18.302], [6.992, 6.974, 16.777], [7.139, 4.895, 20.55], [3.641, 2.172, 20.744], [5.39, 4.936, 22.508], [3.64, 3.643, 22.135], [8.893, 2.495, 22.561], [1.889, 1.06, 21.03], [6.339, 5.313, 12.48], [5.392, 7.746, 22.558], [7.142, 3.642, 22.133], [1.892, 4.938, 22.514], [9.995, 7.39, 15.262], [9.512, 9.768, 13.44], [1.493, 8.794, 17.749], [1.646, 4.79, 17.194], [2.585, 2.534, 15.546], [8.131, 0.145, 13.708], [9.377, 7.963, 12.483], [7.512, 9.903, 15.122], [9.652, 4.769, 14.702], [8.3, 1.814, 14.172], [0.196, 1.036, 16.99]]}, "run_times": ["melt and quench of 2 cells with the learned potential PET-MAD, 64 runs (155 atoms): 1,816 to 5,618 s each on 4 vCPUs (AMD EPYC, Intel Xeon).", "r²SCAN relaxation, 128 runs (155 atoms): 90 to 798 s each on 16 vCPUs (AMD EPYC, Intel Xeon).", "HSE06 single point, 4 runs (155 atoms): 434 to 780 s each on 16 vCPUs (AMD EPYC)."]}